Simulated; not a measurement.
{"material": "amorphous Si₆₂Al₂₈Mg₁₀ oxide", "family": "silicate glasses and oxynitrides", "design": {"base": "Si", "second": "Mg", "second_percent": 10, "third": "Al", "third_percent": 28, "fourth": null, "fourth_percent": 0, "nitrogen": 0}, "nominal_atomic_percent": {"Al": 10.14, "Mg": 3.62, "O": 63.77, "Si": 22.46}, "method": "One cell of this glass, which learned potentials quenched from the melt and DFT then relaxed. One cell's values scatter about the glass's. Springs kept the hot anions from pairing. So fast a quench leaves more disorder than a real glass has, and the composition may really crystallise or unmix. VASP then calculated the cells in r²SCAN+rVV10 at one k-point, without spin. A cell counts as relaxed if no force is over 0.15 eV/Å. A learned potential proposes how the ions follow a strain or a field, and directions in which it slides are pinned. That can leave one cell's modulus a fifth too high. The moduli are Voigt's averages, an upper bound. Neighbours are counted within 1.32 times the cation's usual distance to its three nearest anions, and their means are over the cations. The mean bond length averages each kind of bond's median. The formation energy is from the elements' crystals and molecules, whose runs had their own cutoff and k-meshes, with no correction. The electrons' responses are plain r²SCAN's. The spectrum is of independent electrons on a finer mesh, with the empty bands raised by HSE06's shift. Tauc's line is fitted where α is 30,000 to 200,000 per cm, and no gap is given where it ends well below the cells' lowest transitions. The index is at 633 nm, from ε∞ in a finite field, with that spectrum's dispersion.", "check_against_measurements": {"summary": "Against measurements on dense films and bulk glasses of oxides and oxynitrides, this method's mean error, and its root-mean-square error in a change, were: density 1% low and 5% (45 cases); Young's modulus 18% low and 21% (29 cases); index 1% high and 3% (34 cases); dielectric constant κ 3% low and 37% (76 cases); Tauc gap 13% low and 23% (31 cases, and 1 with no value). Over amorphous materials of all sorts, they were 1% high and 2% for 50 bond lengths, and 1% high and 13% for 53 coordination numbers. No formation energy or thermal conductivity was compared.", "properties": {"density": {"bar": "met", "least_change_taken_as_resolved": "12%"}, "Young's modulus": {"bar": "missed, with an error in a change of 21% (23% among films), against a bar of 11% and 64% for predicting no change", "least_change_taken_as_resolved": "26%"}, "refractive index": {"bar": "missed, with an error in a change of 4.1% among films, against a bar of 3.5% and 19% for predicting no change", "least_change_taken_as_resolved": "7%"}, "dielectric constant κ": {"bar": "missed, with an error in a change of 37% (45% among films), against a bar of 15% and 90% for predicting no change", "least_change_taken_as_resolved": "57%"}, "Tauc gap": {"bar": "missed, with an error in a change of 23%, against a bar of 9% and 39% for predicting no change", "least_change_taken_as_resolved": "26%"}, "mean bond length": {"bar": "missed, with an error in a change of 2.7% among films, against a bar of 2% and 22% for predicting no change", "least_change_taken_as_resolved": "4%"}, "mean coordination number": {"bar": "missed, with an error in a change of 13% (15% among films), against a bar of 10% and 69% for predicting no change", "least_change_taken_as_resolved": "17%"}}}, "atoms_in_the_cell": {"Al": 10, "Mg": 4, "O": 63, "Si": 22}, "density_g_per_cm3": 2.372, "youngs_modulus_gpa": 76.126, "mean_coordination": 4.083, "mean_bond_length_angstrom": 1.708, "formation_energy_ev_per_atom": -3.005, "bulk_modulus_gpa": 47.741, "shear_modulus_gpa": 30.839, "failures": [], "structure_from_the_learned_potential": {"cubic_cell_side_angstrom": 11.186, "positions_angstrom": {"Al": [[2.065, 9.248, 4.354], [4.173, 0.378, 4.723], [5.373, 6.479, 7.489], [10.553, 2.004, 4.695], [8.072, 8.404, 3.837], [1.254, 2.87, 0.034], [6.081, 0.126, 9.813], [0.697, 1.154, 9.126], [4.13, 4.15, 7.82], [7.511, 2.305, 9.457]], "Mg": [[3.081, 10.538, 7.438], [5.238, 4.514, 10.461], [9.669, 6.094, 3.64], [1.73, 7.813, 9.114]], "O": [[6.797, 7.174, 6.858], [8.892, 9.566, 10.487], [10.808, 7.883, 9.726], [0.658, 6.514, 7.957], [4.684, 6.976, 4.42], [2.407, 4.422, 7.767], [10.836, 9.09, 0.95], [0.22, 2.863, 9.707], [1.343, 0.577, 7.617], [4.929, 0.139, 6.332], [1.993, 6.687, 1.514], [8.095, 7.059, 2.659], [10.981, 4.093, 7.539], [0.291, 2.202, 1.238], [2.074, 7.546, 4.023], [7.783, 0.646, 10.209], [5.359, 4.438, 3.913], [2.828, 9.451, 9.008], [2.134, 1.484, 10.315], [4.758, 2.835, 6.839], [4.471, 5.406, 6.35], [9.232, 6.924, 7.714], [7.517, 5.092, 1.026], [9.783, 1.629, 3.2], [2.933, 4.774, 4.231], [0.611, 5.292, 3.233], [1.718, 9.768, 6.036], [6.554, 2.895, 2.216], [0.865, 9.85, 3.222], [4.604, 8.14, 2.162], [8.96, 2.871, 0.946], [2.239, 6.347, 10.127], [6.747, 3.218, 10.762], [5.35, 5.18, 8.671], [10.469, 0.301, 9.611], [8.786, 7.334, 5.11], [4.053, 3.196, 9.585], [10.931, 7.501, 2.869], [8.904, 4.422, 3.805], [2.55, 0.752, 5.236], [7.063, 2.842, 4.905], [0.944, 5.385, 5.695], [6.343, 1.377, 8.42], [9.303, 9.474, 3.218], [5.575, 9.836, 9.161], [3.889, 9.693, 4.187], [11.002, 0.488, 5.419], [2.243, 4.181, 0.49], [6.491, 7.357, 0.505], [9.46, 2.742, 5.803], [10.129, 5.268, 9.628], [8.905, 3.006, 8.845], [4.951, 1.646, 3.86], [4.298, 5.875, 0.564], [0.851, 2.965, 4.508], [4.245, 8.322, 10.817], [4.833, 0.895, 10.776], [8.127, 4.98, 6.259], [6.432, 8.95, 3.982], [9.074, 7.119, 0.261], [9.575, 0.381, 0.923], [4.36, 7.709, 8.149], [3.854, 0.912, 8.41]], "Si": [[7.799, 6.659, 1.148], [4.904, 7.43, 0.767], [9.903, 8.423, 11.012], [3.73, 1.65, 9.881], [9.988, 1.787, 1.662], [1.067, 5.049, 7.244], [10.744, 9.154, 2.61], [4.323, 8.83, 9.287], [4.946, 8.42, 3.728], [1.225, 0.196, 5.996], [9.261, 11.143, 10.604], [8.409, 3.751, 5.164], [10.269, 3.789, 8.938], [1.226, 6.777, 2.917], [5.944, 2.913, 3.751], [10.394, 6.609, 8.744], [4.35, 5.4, 4.72], [7.487, 3.48, 1.059], [5.064, 1.386, 7.352], [2.587, 5.74, 0.331], [1.36, 4.442, 4.432], [8.213, 6.582, 6.453]]}}, "structure_relaxed_by_dft": {"cubic_cell_side_angstrom": 11.174, "positions_angstrom": {"Al": [[2.065, 9.231, 4.361], [4.172, 0.369, 4.712], [5.356, 6.476, 7.483], [10.54, 1.997, 4.687], [8.069, 8.396, 3.849], [1.265, 2.861, 0.031], [6.083, 0.119, 9.798], [0.699, 1.15, 9.122], [4.127, 4.143, 7.817], [7.502, 2.301, 9.447]], "Mg": [[3.08, 10.53, 7.418], [5.23, 4.511, 10.451], [9.662, 6.091, 3.639], [1.728, 7.82, 9.089]], "O": [[6.78, 7.168, 6.854], [8.876, 9.552, 10.491], [10.8, 7.883, 9.716], [0.661, 6.514, 7.941], [4.678, 6.968, 4.413], [2.407, 4.409, 7.764], [10.834, 9.085, 0.953], [0.219, 2.853, 9.702], [1.333, 0.594, 7.604], [4.935, 0.138, 6.313], [1.993, 6.679, 1.517], [8.088, 7.058, 2.666], [10.967, 4.096, 7.534], [0.298, 2.201, 1.238], [2.07, 7.53, 4.031], [7.777, 0.648, 10.193], [5.362, 4.433, 3.909], [2.821, 9.46, 8.998], [2.133, 1.476, 10.299], [4.751, 2.836, 6.825], [4.458, 5.401, 6.345], [9.218, 6.903, 7.716], [7.501, 5.094, 1.024], [9.758, 1.643, 3.196], [2.932, 4.764, 4.214], [0.6, 5.282, 3.232], [1.712, 9.752, 6.038], [6.562, 2.888, 2.218], [0.875, 9.84, 3.225], [4.59, 8.143, 2.161], [8.962, 2.883, 0.932], [2.23, 6.354, 10.111], [6.74, 3.213, 10.753], [5.338, 5.183, 8.667], [10.461, 0.294, 9.601], [8.782, 7.318, 5.111], [4.054, 3.189, 9.567], [10.917, 7.494, 2.87], [8.876, 4.424, 3.797], [2.554, 0.741, 5.238], [7.056, 2.822, 4.907], [0.949, 5.374, 5.686], [6.338, 1.379, 8.409], [9.295, 9.467, 3.221], [5.576, 9.82, 9.138], [3.883, 9.682, 4.187], [10.986, 0.475, 5.395], [2.248, 4.178, 0.486], [6.488, 7.369, 0.511], [9.459, 2.745, 5.799], [10.142, 5.266, 9.636], [8.89, 3.016, 8.84], [4.94, 1.639, 3.843], [4.294, 5.878, 0.559], [0.849, 2.951, 4.506], [4.238, 8.325, 10.805], [4.83, 0.881, 10.758], [8.103, 4.97, 6.257], [6.427, 8.939, 3.983], [9.073, 7.106, 0.267], [9.563, 0.388, 0.922], [4.334, 7.704, 8.131], [3.853, 0.908, 8.39]], "Si": [[7.791, 6.66, 1.153], [4.899, 7.434, 0.765], [9.898, 8.414, 11.006], [3.728, 1.641, 9.866], [9.981, 1.795, 1.657], [1.071, 5.044, 7.24], [10.737, 9.149, 2.612], [4.314, 8.827, 9.274], [4.941, 8.414, 3.725], [1.218, 0.194, 5.992], [9.249, 11.131, 10.592], [8.397, 3.746, 5.161], [10.261, 3.787, 8.938], [1.223, 6.768, 2.917], [5.943, 2.904, 3.746], [10.389, 6.604, 8.74], [4.346, 5.392, 4.715], [7.484, 3.481, 1.056], [5.064, 1.387, 7.335], [2.583, 5.74, 0.324], [1.359, 4.429, 4.423], [8.199, 6.574, 6.455]]}}, "run_times": ["melt and quench on the learned potential PET-MAD-S 1.6 (with VASP's single points, to correct its pressure), 6 runs (97 to 100 atoms): 4,605 to 7,451 s each on 4 vCPUs (AMD EPYC).", "r²SCAN+rVV10 relaxation in VASP, 6 runs (97 to 100 atoms): 193 to 516 s each on 16 vCPUs (AMD EPYC, Intel Xeon).", "r²SCAN response to a field in VASP, 4 runs (99 to 100 atoms): 630 to 1,419 s each on 16 vCPUs (AMD EPYC, Intel Xeon).", "r²SCAN response to a field in VASP (again, by damped steps, as the Born charges had missed their sum rule), 2 runs (99 atoms): 1,559 to 1,832 s each on 16 vCPUs (AMD EPYC).", "r²SCAN+rVV10 force constants in VASP, 4 runs (99 to 100 atoms): 534 to 921 s each on 16 vCPUs (AMD EPYC).", "r²SCAN+rVV10 elastic constants in VASP, 6 runs (97 to 100 atoms): 649 to 1,152 s each on 16 vCPUs (AMD EPYC, Intel Xeon).", "HSE06 levels in VASP, 4 runs (99 to 100 atoms): 140 to 212 s each on 16 vCPUs (AMD EPYC).", "r²SCAN optical spectrum in VASP, 4 runs (99 to 100 atoms): 348 to 757 s each on 16 vCPUs (AMD EPYC, Intel Xeon)."]}